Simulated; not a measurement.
{"formula": "Y2GeNbN5", "space_group": "Cmc2_1", "property": "effective masses", "method": {"name": "r²SCAN without spin–orbit coupling or phonons, as the bare bands' conductivity masses, averaged over each edge's carriers at 300 K", "program": "The DFT code and BoltzTraP2 26.3.1"}, "notes": ["A carrier's mass is the harmonic mean over directions.", "The distance to the next band is the least at one k-point, among the states within 0.1 eV of the edge.", "Coordinates of k are in the reciprocal axes of the conventional cell."], "caution": "Some of these results are doubtful; see the notes after them.", "values": {"electron_mass_mₑ": 0.47, "electron_masses_by_direction_mₑ": {"along a": 0.22, "along c": 0.88, "along b": 1.3}, "electron_density_of_states_mass_mₑ": 0.6, "effective_density_of_conduction_states_at_300_K_per_cm3": 1.2e+19, "conduction_bottom_at": "zone-boundary point k = (0, 1, 0)", "distance_to_the_next_conduction_band_eV": 0.83, "hole_mass_mₑ": 0.89, "hole_masses_by_direction_mₑ": {"along c": 0.62, "along a": 0.81, "along b": 1.9}, "hole_density_of_states_mass_mₑ": 0.94, "effective_density_of_valence_states_at_300_K_per_cm3": 2.3e+19, "valence_top_at": "Γ", "distance_to_the_next_valence_band_eV": 0.08}, "structure": {"cell": {"a": 3.164, "b": 13.64, "c": 10.087}, "sites": [["Y", "4a", 0, 0.1174, 0], ["Y", "4a", 0, 0.1293, 0.4321], ["Ge", "4a", 0, 0.491, 0.2377], ["Nb", "4a", 0, 0.2259, 0.7073], ["N", "4a", 0, 0.057, 0.6644], ["N", "4a", 0, 0.2855, 0.0688], ["N", "4a", 0, 0.2965, 0.3428], ["N", "4a", 0, 0.3704, 0.7026], ["N", "4a", 0, 0.4995, 0.4202]], "relaxed_in": "r²SCAN", "starting_structure": "a calculated one from the Alexandria database"}, "ground_state": {"method": "r²SCAN", "program": "dft", "energy_above_hull_meV_per_atom": 4, "magnetic_order": "none"}, "notes_on_the_results": {"notes": ["The gap of these bands, 0.59 eV, is well under HSE06's with spin–orbit coupling, 1.09, so a light band's mass is probably too light.", "The remaining notes are on the crystal's structure and ground state.", "At its size, the gap in r²SCAN is typically 20 to 40% too narrow, by our tests, and can be under half the real one."], "on_the_method": {"known_error": "These bands' gap is far from HSE06's, which our tests don't cover, and a light band's mass can then be off by a factor of two or more."}}, "run_times": {"this_property": ["r²SCAN single point with band energies, 6 runs (18 atoms, 120 k-points): from 13 s (bands at 54 k-points) to 27 s (bands at 320 k-points) on 16 vCPUs (AMD EPYC), summing to 2.1 min.", "BoltzTraP2, band interpolation and Boltzmann transport (18 atoms, 5 bands, 634 irreducible k-points): 19 s on 4 vCPUs (AMD EPYC).", "Together these used 36 vCPU-minutes."]}}